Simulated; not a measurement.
{"material": "AlN with Zr on 6.25% of the cation sites and compensating vacancies on 2.08% of the cation sites, as a (0001) film at -3% biaxial strain", "wanted": "its permittivity, stiffness and piezoelectric constants", "series": ["AlN with 3 X on cation sites and 1 cation vacancy, in a cell of 48 formula units, as a film at -3% strain: the element X changes", "AlN with 3 Zr on cation sites and 1 cation vacancy, in a cell of 48 formula units, as a film: the strain changes"], "method": "Plane-wave PAW DFT in our DFT code, at 0 K, in a neutral periodic cell of 48 formula units, Al44Zr3N48, with a smooth cutoff centred at 570 eV (510 in HSE06). Structures were searched with the learned potential PET-MAD, and relaxed on the forces of r²SCAN+rVV10. The cations are in one fixed quasi-random arrangement. Vacancies and guest anions are on the lowest sites that a search of the stress-free phase found. The film is a bulk cell with no surfaces, whose plane is held at this strain from the same composition's stress-free wurtzite phase (positive is tensile). Its height is free. Values in r²SCAN, PBEsol and LDA are each relaxed again in that functional, on its own lattice. Gaps are between the last filled and the first empty level on four k-points that include Γ, after a search for lower electronic states, and HSE06's are on the r²SCAN+rVV10 structures. Optical permittivities and Born charges are by perturbation theory, on k-points that our DFT code refines. The ions' harmonic response, the stiffness and the Berry phases are by finite differences on the k-point (¼, ¼, ¼).", "definitions": "Permittivities are relative and at fixed strain, stiffnesses are at fixed field, and piezoelectric constants are the proper ones. All are those of one domain, with no part from moving walls, hopping defects or a change of phase. Axis 3 is c, from a cation to the anion that it bonds along c, and the tensors are averaged about it. d33f = e33/C33 and e31f = e31 − e33·C13/C33 are a clamped film's, kt² = e33²/(e33² + ε₀·ε33·C33), and the sound speed is the longitudinal one at open circuit. Stiffnesses are the slopes of the stress in the strained state, and C13 is that of σ3. The effective polar frequency is that at which one vibration with all the Born charges' strength would give the ions' part of the permittivity. The shifts are means along axis 3, for a field or a strain along it, and linearity is tested only there. Coordinations are Hoppe's effective ones.", "known_errors": ["Mean errors of r²SCAN+rVV10 against measurements at room temperature, with marks that were set beforehand: undoped wurtzites' stiffness, 5% on 15 values (mark 10%); undoped wurtzites' piezoelectric constants, 17% on 6 values (mark 20%); undoped wurtzites' static permittivity, 8% on 5 values (mark 15%); AlScN's stiffness, 5% on 14 values (mark 10%) and 8% on 6 changes with doping (mark 50%); AlScN's piezoelectric constants e, 10% on 11 values (mark 20%) and 22% on 2 changes with doping (mark 50%); AlScN's piezoelectric constants d, 13% on 7 values (mark 30%); d33 in wurtzite alloys other than AlScN, 57% on 4 values (mark 30%), which misses; their gain in d33, 37% on 6 changes with doping (mark 50%); AlN alloys' coupling, 36% on 7 values (mark 30%) and 65% on 2 changes with doping (mark 50%), which misses; AlN alloys' sound speed, 6% on 5 values (mark 7%) and 20% on 3 changes with doping (mark 50%); AlN alloys' static permittivity, 19% on 8 values (mark 20%); wurtzites' optical permittivity, 12% on 11 values (mark 10%) and 37% on 5 changes with doping (mark 50%), which misses.", "For AlN and its alloys alone, the sizes were off by these amounts: static permittivity −35 to +15% (9 values); constants e −13 to +24% (14 values); constants d −22 to +28% (9 values); coupling −4 to +94% (7 values); stiffness −16 to +14% (19 values); optical permittivity −6 to −3% (3 values).", "Most alloys' measured values are films' or resonators', and laboratories differ by up to about half, so that error may not all be the method's. Strained films, GaN's piezoelectric constants and hosts other than AlN, GaN and ZnO weren't checked against measurements.", "Against denser k-meshes, in three alloys, the semilocal permittivities, stiffnesses and e33 moved by 0.2% at most, and the shears' e by under 2%.", "In 8 polar cells VASP, along our DFT code's patterns of shifts, differed on average by 12.6% in the ions' part of ε33, 1.2% in e33 and 0.3% in C33.", "In 12 nitride alloys, the standard deviation between two or three quasi-random arrangements was 0 to 8% in e33, 1 to 12% in d33f and 0 to 5% in ε33."], "phases": {"wurtzite": {"static_permittivity_33": {"r²SCAN+rVV10": 10.92, "r²SCAN": 10.77, "PBEsol": 11.62, "LDA": 11.74}, "static_permittivity_11": {"r²SCAN+rVV10": 8.05, "r²SCAN": 8.05, "PBEsol": 8.59, "LDA": 8.42}, "optical_permittivity_33": {"r²SCAN+rVV10": 4.68, "r²SCAN": 4.66, "PBEsol": 5.1, "LDA": 5.02}, "optical_permittivity_11": {"r²SCAN+rVV10": 4.41, "r²SCAN": 4.39, "PBEsol": 4.8, "LDA": 4.72}, "e33_C_per_m2": {"r²SCAN+rVV10": 1.91, "r²SCAN": 1.8, "PBEsol": 2.01, "LDA": 2.21}, "e31_C_per_m2": {"r²SCAN+rVV10": -0.91, "r²SCAN": -0.88, "PBEsol": -0.92, "LDA": -0.96}, "e15_C_per_m2": {"r²SCAN+rVV10": -0.53, "r²SCAN": -0.51, "PBEsol": -0.55, "LDA": -0.57}, "d33f_pm_per_V": {"r²SCAN+rVV10": 5.25, "r²SCAN": 4.96, "PBEsol": 6.08, "LDA": 6.43}, "e31f_C_per_m2": {"r²SCAN+rVV10": -1.56, "r²SCAN": -1.48, "PBEsol": -1.66, "LDA": -1.79}, "thickness_coupling_kt2_percent": {"r²SCAN+rVV10": 9.4, "r²SCAN": 8.6, "PBEsol": 10.6, "LDA": 12.0}, "C33_GPa": {"r²SCAN+rVV10": 364, "r²SCAN": 363, "PBEsol": 330, "LDA": 343}, "C11_GPa": {"r²SCAN+rVV10": 413, "r²SCAN": 413, "PBEsol": 382, "LDA": 399}, "C12_GPa": {"r²SCAN+rVV10": 181, "r²SCAN": 178, "PBEsol": 173, "LDA": 183}, "C13_GPa": {"r²SCAN+rVV10": 124, "r²SCAN": 122, "PBEsol": 122, "LDA": 129}, "C44_GPa": {"r²SCAN+rVV10": 97, "r²SCAN": 98, "PBEsol": 87, "LDA": 90}, "sound_speed_along_c_km_per_s": {"r²SCAN+rVV10": 10.54, "r²SCAN": 10.51, "PBEsol": 10.15, "LDA": 10.31}, "gap_eV": {"r²SCAN+rVV10": 2.84, "r²SCAN": 2.85, "PBEsol": 2.39, "LDA": 2.37, "HSE06": 3.68}, "lattice_constants_A": {"r²SCAN+rVV10": [3.055, 5.06], "r²SCAN": [3.058, 5.067], "PBEsol": [3.063, 5.072], "LDA": [3.04, 5.03]}, "what_explains_them_in_r²SCAN+rVV10": {"c_over_a": 1.656, "mean_u": 0.3771, "least_and_most_buckling_of_a_column_A": [0.47, 0.68], "volume_per_cation_site_A3": 20.44, "density_g_per_cm3": 3.61, "by_element": {"Al": {"coordination": 4.0, "bond_A": 1.866, "bader_charge_e": 2.5, "born_charge_11_33_e": [2.56, 2.7], "shift_against_N_pm_per_MV_per_cm": 0.2, "shift_against_N_pm_per_percent_of_strain": 0.77}, "Zr": {"coordination": 3.9, "bond_A": 2.024, "bader_charge_e": 2.28, "born_charge_11_33_e": [3.77, 4.16], "shift_against_N_pm_per_MV_per_cm": 0.8, "shift_against_N_pm_per_percent_of_strain": 5.05}, "N": {"coordination": 3.9, "bond_A": 1.872, "bader_charge_e": -2.44, "born_charge_11_33_e": [-2.58, -2.73]}}, "mean_stress_in_the_plane_GPa": -14.4, "vacancies'_and_guest_anions'_sites": [{"what": "cation vacancy", "bonded_sites": ["N", "N", "N", "N"], "nearest_dopant_A": 3.1}], "effective_polar_frequency_11_33_per_cm": [688, 555], "ions'_part_of_the_permittivity_33": {"linear": 6.24, "between fields of ±1 MV/cm": 6.25}, "with_the_ions_clamped": {"e33_C_per_m2": -0.59, "C33_GPa": 506}, "ions'_part_of_e33_C_per_m2": {"linear": 2.5, "between strains of ±0.5%": 2.49}}}}, "changes": {"from": "AlN with Zr on 6.25% of the cation sites and compensating vacancies on 2.08% of the cation sites, as a (0001) film at 0% biaxial strain", "the wurtzite phase's static permittivity along c": {"r²SCAN+rVV10": -0.75, "r²SCAN": -0.94, "PBEsol": -0.96, "LDA": -0.51, "methods_agree_on_the_sign": "yes"}, "the wurtzite phase's e33, in C/m²": {"r²SCAN+rVV10": -0.18, "r²SCAN": -0.26, "PBEsol": -0.19, "LDA": -0.03, "methods_agree_on_the_sign": "yes"}, "the wurtzite phase's d33 with its plane clamped, in pm/V": {"r²SCAN+rVV10": -1.28, "r²SCAN": -1.51, "PBEsol": -1.5, "LDA": -0.94, "methods_agree_on_the_sign": "yes"}, "the wurtzite phase's thickness coupling kt², in %": {"r²SCAN+rVV10": -2.3, "r²SCAN": -2.8, "PBEsol": -2.4, "LDA": -1.2, "methods_agree_on_the_sign": "yes"}, "the wurtzite phase's C33, in GPa": {"r²SCAN+rVV10": 45, "r²SCAN": 45, "PBEsol": 40, "LDA": 38, "methods_agree_on_the_sign": "yes"}}, "r²SCAN+rVV10_structure_of_the_wurtzite_phase": {"cell_A": [[9.164, 0.0, 0.0], [0.0, 10.581, 0.0], [0.0, 0.0, 10.119]], "fractional_positions": {"Al": "0.0000 0.0032 0.0012; 0.1635 0.2543 0.0005; 0.0013 0.1667 0.2500; 0.1637 0.4182 0.2493; 0.9955 0.0004 0.5011; 0.1630 0.2565 0.5026; 0.9992 0.1693 0.7528; 0.1633 0.4192 0.7559; 0.9906 0.4996 0.9974; 0.1653 0.7474 0.0003; 0.0038 0.6647 0.2497; 0.1621 0.9133 0.2444; 0.9992 0.4990 0.5004; 0.1624 0.7449 0.5010; 0.0006 0.6661 0.7487; 0.1615 0.9157 0.7580; 0.3307 0.0009 0.0033; 0.5008 0.2502 0.0055; 0.3289 0.1695 0.2458; 0.4952 0.4096 0.2532; 0.5034 0.2509 0.4989; 0.3305 0.1664 0.7603; 0.3326 0.5013 0.0050; 0.4958 0.7521 0.9920; 0.3283 0.6665 0.2516; 0.5001 0.9178 0.2443; 0.3307 0.5015 0.4985; 0.5051 0.7443 0.5023; 0.3301 0.6709 0.7500; 0.5035 0.9149 0.7566; 0.6681 0.0001 0.9993; 0.8319 0.2546 0.9975; 0.6680 0.1652 0.2490; 0.8373 0.4080 0.2496; 0.6723 0.9988 0.5002; 0.8341 0.2482 0.5008; 0.6700 0.1618 0.7521; 0.8405 0.4178 0.7525; 0.8384 0.7543 0.9913; 0.8371 0.9197 0.2491; 0.6735 0.5005 0.4911; 0.8338 0.7497 0.5008; 0.6738 0.6706 0.7605; 0.8359 0.9180 0.7501", "Zr": "0.3323 0.9994 0.5000; 0.5079 0.4191 0.7558; 0.6677 0.6589 0.2200", "N": "0.0016 0.0026 0.1879; 0.1643 0.2526 0.1881; 0.0025 0.1657 0.4390; 0.1655 0.4191 0.4366; 0.0020 0.0025 0.6876; 0.1683 0.2516 0.6904; 0.0013 0.1663 0.9383; 0.1653 0.4207 0.9417; 0.9972 0.5002 0.1876; 0.1662 0.7478 0.1872; 0.9980 0.6645 0.4370; 0.1533 0.9091 0.4321; 0.0039 0.5015 0.6850; 0.1654 0.7538 0.6867; 0.0017 0.6671 0.9341; 0.1652 0.9154 0.9435; 0.3299 0.0009 0.1948; 0.4985 0.2441 0.1919; 0.3310 0.1794 0.4335; 0.4990 0.4172 0.4463; 0.3316 0.9980 0.7030; 0.4992 0.2348 0.6845; 0.3303 0.1664 0.9450; 0.4849 0.4098 0.9464; 0.3325 0.5005 0.1937; 0.4804 0.7565 0.1794; 0.3336 0.6692 0.4391; 0.5123 0.9095 0.4324; 0.3229 0.5069 0.6844; 0.5013 0.7497 0.6898; 0.3307 0.6667 0.9354; 0.4972 0.9215 0.9409; 0.6680 0.9978 0.1870; 0.8352 0.2438 0.1870; 0.6669 0.1643 0.4373; 0.8387 0.4115 0.4382; 0.6672 0.9969 0.6870; 0.8318 0.2486 0.6863; 0.6652 0.1660 0.9384; 0.8440 0.4097 0.9291; 0.6658 0.4784 0.2108; 0.8535 0.7589 0.1794; 0.6697 0.6680 0.4354; 0.8345 0.9160 0.4367; 0.6859 0.5112 0.6792; 0.8370 0.7535 0.6877; 0.6672 0.6831 0.9436; 0.8365 0.9225 0.9355"}}, "run_times": ["one phase's search with PET-MAD, and its r²SCAN+rVV10 relaxations in our DFT code, 2 runs (95 atoms): 582 to 1,042 s each on 4 vCPUs (AMD EPYC).", "one phase's r²SCAN+rVV10 relaxations in our DFT code as a clamped film, with starts and steps from PET-MAD (95 atoms): 164 s on 4 vCPUs (AMD EPYC).", "r²SCAN+rVV10 relaxations and responses to fields and strains, for 1 phase, in our DFT code (95 atoms): 616 s on 16 vCPUs (Intel Xeon).", "the phases relaxed again in r²SCAN, in our DFT code, with steps from PET-MAD (95 atoms): 97 s on 8 vCPUs (Intel Xeon).", "r²SCAN relaxations and responses to fields and strains, for 1 phase, in our DFT code (95 atoms): 539 s on 16 vCPUs (Intel Xeon).", "the phases relaxed again in PBEsol, in our DFT code, with steps from PET-MAD (95 atoms): 61 s on 8 vCPUs (Intel Xeon).", "PBEsol relaxations and responses to fields and strains, for 1 phase, in our DFT code (95 atoms): 391 s on 16 vCPUs (Intel Xeon).", "the phases relaxed again in LDA, in our DFT code, with steps from PET-MAD (95 atoms): 70 s on 8 vCPUs (Intel Xeon).", "LDA relaxations and responses to fields and strains, for 1 phase, in our DFT code (95 atoms): 519 s on 16 vCPUs (Intel Xeon).", "HSE06 single points in our DFT code, with a search for lower electronic states (95 atoms): 178 s on 16 vCPUs (Intel Xeon)."]}